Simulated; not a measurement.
{"formula": "Co2NiZn8", "space_group": "Immm", "property": "electric field gradients and quadrupole couplings", "method": {"name": "r²SCAN", "program": "our DFT code", "known_error": "In our tests on 74 crystals, none a known magnet or with a U, 83 quadrupole couplings lay typically 10% from the measured ones, but small ones can be far off, and in four salts with nearly degenerate d orbitals Fe's Mössbauer splittings were mostly 1.6 to 3 times too large."}, "notes": ["The gradients are for atoms at rest. Vzz is the tensor's principal value of largest size. A coupling is the size of eQVzz/h, for the isotope's tabulated quadrupole moment Q (Stone, IAEA, INDC(NDS)-0833, 2021). A site's number counts its element's sites in the structure's order.", "The gradient at Ni is less sure than the known error says. In our repeats of gradients over 0.3 × 10²¹ V/m² that passed our other checks, our DFT code's and VASP's sizes differed by over a quarter at 17 of 48 sites of Ni and 12 of 44 of Ir, against 4% of all others.", "The gradients are those of the magnetic state, whose order, uneven filling of the orbitals or slight distortion can give a site a gradient or an asymmetry that the structure's symmetry forbids. Where it makes a site's atoms differ, the largest is given. An NQR line leaves out the hyperfine field of that order, which would split it.", "The remaining notes are on the crystal's structure and ground state.", "r²SCAN puts the magnetic metals Cr, Fe and Co too low in energy beside many of their compounds, so one that has been made can seem unstable, most of all where that element is among its competing phases.", "r²SCAN can give a metal moments that are too large, or that the real one lacks, and can choose the wrong order."], "caution": "Some of these results are doubtful; see the notes after them.", "values": {"sites": {"Co": {"Vzz_1e21_V_per_m2": 3.64, "asymmetry": 0.11, "Vzz_axis": "along b", "isotope": "59Co", "quadrupole_coupling_size_MHz": 37.0, "highest_NQR_line_MHz": 7.92}, "Ni": {"Vzz_1e21_V_per_m2": 2.15, "asymmetry": 0.15, "isotope": "61Ni", "quadrupole_coupling_size_MHz": 8.43, "highest_NQR_line_MHz": 4.23}, "Zn1": {"Vzz_1e21_V_per_m2": -1.7, "asymmetry": 0.78, "isotope": "67Zn", "quadrupole_coupling_size_MHz": 5.03, "highest_NQR_line_MHz": 1.38}, "Zn2": {"Vzz_1e21_V_per_m2": 3.48, "asymmetry": 0.39, "isotope": "67Zn", "quadrupole_coupling_size_MHz": 10.3, "highest_NQR_line_MHz": 3.0}, "Zn3": {"Vzz_1e21_V_per_m2": -3.47, "asymmetry": 0.98, "isotope": "67Zn", "quadrupole_coupling_size_MHz": 10.2, "highest_NQR_line_MHz": 2.72}}}, "structure": {"cell": {"a": 3.994, "b": 6.375, "c": 11.338}, "sites": [["Co", "4i", 0, 0, 0.2957], ["Ni", "2a", 0, 0, 0], ["Zn", "4h", 0, 0.1974, 0.5], ["Zn", "4j", 0.5, 0, 0.151], ["Zn", "8l", 0, 0.2898, 0.1433]], "relaxed_in": "r²SCAN", "starting_structure": "a calculated one from the Alexandria database"}, "ground_state": {"method": "r²SCAN", "program": "our DFT code", "energy_above_hull_meV_per_atom": 101, "magnetic_order": "antiferromagnetic"}, "notes_on_the_results": {"notes": ["By Löwdin's projections, Co's d orbitals hold 7.99 electrons, and dxy + dx²−y² − (dxz + dyz)/2 − dz² is +0.06, with z along the axis of Vzz. These counts move charge from anions to cations, so they compare only between sites with like neighbours, and to about 0.03 electron. A positive imbalance makes Vzz more positive, but uneven p orbitals, which aren't counted, often outweigh it.", "At Ni, Zn1, Zn2 and Zn3, a coarser mesh of k-points may change the gradient by up to a quarter, or by 0.04 × 10²¹ V/m² where it is small.", "Where the asymmetry is near 1, Vzz's sign and axis say little."]}, "run_times": {"this_property": ["Our DFT code, r²SCAN single point with electric field gradients, with its SCF unconverged, 2 runs (22 atoms, 616 k-points, spin-polarised): 6.7 to 7.7 min each on 16 vCPUs.", "Our DFT code, r²SCAN single point with electric field gradients (22 atoms, 616 k-points, spin-polarised): 7.1 min on 32 vCPUs (Intel Xeon).", "Our DFT code, r²SCAN single point with electric field gradients (22 atoms, 324 k-points, spin-polarised): 11 min on 16 vCPUs (Intel Xeon).", "Our DFT code, r²SCAN single point (22 atoms, 384 k-points, spin-polarised): 13 min on 16 vCPUs (AMD EPYC).", "Together these used 14 vCPU-hours."]}}